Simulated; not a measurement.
{"formula": "C14H18O4", "space_group": "P2_1", "property": "refractive index and optical absorption", "method": {"name": "r²SCAN+rVV10 by independent particles, moved to HSE06's gap, without excitons, local fields, phonons or spin–orbit coupling", "program": "dft", "known_error": "In our tests on three crystals of molecules or rare-gas atoms the refractive index was 6 to 9% too high, partly because their relaxed cells are denser than the measured ones."}, "notes": ["Local fields, which are strong in a molecule or a molecular ion, would lower the index most along its bonds, and can halve the birefringence, though they hardly changed a carbonate's.", "The onsets rest on HSE06's gap, which is too narrow in such crystals, and leave out excitons, which lower a real edge and so take back much of that error, or reverse it. In our two tests, that gap lay 0.3 and 0.4 eV above the measured edge of absorption.", "Coordinates of k are in the reciprocal axes of the conventional cell.", "The remaining notes are on the crystal's structure and ground state.", "In a crystal of molecules, the gap in r²SCAN+rVV10 was typically 35 to 45% narrower than by G₀W₀ in our tests."], "structure": {"cell": {"a": 8.07, "b": 9.519, "c": 8.171, "beta": 100.89}, "sites": [["C", "2a", 0.0288, 0, 0.1954], ["C", "2a", 0.0556, 0.9295, 0.9102], ["C", "2a", 0.0593, 0.6859, 0.482], ["C", "2a", 0.0768, 0.5459, 0.0951], ["C", "2a", 0.1337, 0.5347, 0.9268], ["C", "2a", 0.133, 0.9151, 0.0955], ["C", "2a", 0.1863, 0.9484, 0.8046], ["C", "2a", 0.1892, 0.8684, 0.6621], ["C", "2a", 0.3154, 0.0473, 0.8512], ["C", "2a", 0.3219, 0.8778, 0.5746], ["C", "2a", 0.3881, 0.3818, 0.5619], ["C", "2a", 0.4413, 0.1994, 0.0738], ["C", "2a", 0.4492, 0.0604, 0.7674], ["C", "2a", 0.4519, 0.9726, 0.6308], ["H", "2a", -0.01, 0.8294, 0.8769], ["H", "2a", 0.014, 0.9469, 0.31], ["H", "2a", 0.0159, 0.6472, 0.1035], ["H", "2a", 0.0602, 0.1298, 0.5381], ["H", "2a", 0.0733, 0.7397, 0.3675], ["H", "2a", 0.1013, 0.096, 0.233], ["H", "2a", 0.18, 0.5361, 0.2017], ["H", "2a", 0.1643, 0.6125, 0.5154], ["H", "2a", 0.1933, 0.6311, 0.8951], ["H", "2a", 0.2249, 0.4489, 0.9302], ["H", "2a", 0.2644, 0.4016, 0.5921], ["H", "2a", 0.3223, 0.8152, 0.4645], ["H", "2a", 0.3897, 0.2762, 0.5092], ["H", "2a", 0.3974, 0.2566, 0.1727], ["H", "2a", 0.4623, 0.6235, 0.8719], ["H", "2a", 0.449, 0.6345, 0.1947], ["H", "2a", 0.495, 0.2734, 0.9959], ["H", "2a", 0.486, 0.3891, 0.6739], ["O", "2a", 0.0537, 0.7827, 0.6138], ["O", "2a", 0.2552, 0.8439, 0.1517], ["O", "2a", 0.297, 0.1283, 0.9839], ["O", "2a", 0.4106, 0.4859, 0.4422]], "relaxed_in": "r²SCAN+rVV10", "starting_structure": "a measured one from the Crystallography Open Database"}, "values": {"refractive_index_at_long_wavelengths": 1.66, "electronic_permittivity": 2.77, "refractive_index_at_589_nm": 1.69, "refractive_index_at_589_nm_by_polarisation": {"along b": 1.65, "at 46° from c": 1.66, "at 35° from a": 1.77}, "birefringence_at_long_wavelengths": 0.105, "birefringence_at_589_nm": 0.119, "abbe_number": 32, "onset_of_direct_absorption_at_1_per_μm_eV": 4.48, "onset_above_band_gap_eV": 0.11, "onset_of_direct_absorption_at_10_per_μm_eV": 5.45, "direct_absorption_at_589_nm_per_μm": 0, "efficiency_of_an_ideal_solar_cell_0.5_μm_thick_by_direct_absorption_percent": 0.0}, "ground_state": {"method": "r²SCAN+rVV10", "program": "dft", "energy_above_hull_meV_per_atom": 200, "magnetic_order": "none"}, "notes_on_the_results": {"notes": ["Every transition is moved up by 1.01 eV, which makes the least direct gap 4.37 eV, as in HSE06. That is also its band gap.", "The transition across r²SCAN+rVV10's least direct gap, at the zone-boundary point k = (0.5, 0, 0), is forbidden or nearly so: its Kane energy 2|p|²/m is under 0.01 eV. The first transition at that point whose mean Kane energy is 1 eV or more lies 1.10 eV higher.", "Some polarisation reaches 1 per μm at 4.46 eV, and each has done so by 4.96 eV. But they don't all reach it at once until 5.44 eV.", "Up to 11 eV, the mean ε₂, smoothed by 0.1 eV, has peaks of 0.37 at 4.6 eV, 4.3 at 5.6 eV, 3.8 at 6.0 eV and 1.2 at 7.3 eV.", "The remaining notes are on the crystal's structure and ground state.", "Its volume ends 5% smaller than in the measured structure from which it began. The calculation leaves out thermal and zero-point expansion."]}, "run_times": {"this_property": ["HSE06 single point with band energies (72 atoms, 8 k-points, bands at 4 k-points): 53 s on 16 vCPUs (Intel Xeon).", "r²SCAN+rVV10 single point with independent-particle optics (72 atoms, 36 k-points, 258 bands, k·p interpolation between the k-points): 83 s on 16 vCPUs (Intel Xeon).", "r²SCAN+rVV10 single point with independent-particle optics (72 atoms, 36 k-points, 1 k-point for the optics, 97 empty bands): 89 s on 16 vCPUs (Intel Xeon).", "Together these used 60 vCPU-minutes."]}}